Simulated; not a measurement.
{"formula": "Y4SbTe2S", "space_group": "P2/m", "property": "Bader charges", "method": {"name": "r²SCAN+rVV10, with Bader's analysis of the density", "program": "our DFT code", "known_error": "In our tests on over 100 crystals, our DFT code's and VASP's mean charges of an element differed by 0.01 e in the median, and by about 0.3 e at most, in perchlorates, where our DFT code's match a calculation with all the electrons."}, "notes": ["Sites are numbered by element in the order of the structure's list, and are given only where an element's atoms differ by 0.05 e or more.", "A Bader charge is not an oxidation state: in a salt it's usually smaller, and in an alloy it also counts how the atoms share the space.", "Our own script averages the atoms' charges, and gives any maximum of the density on a bond between two like atoms of a non-metal or metalloid to those atoms.", "Electrons between the atoms, as in an electride, count as an atom's unless the density has a maximum there.", "The values leave out spin–orbit coupling."], "values": {"mean_charges_e": {"Y": 1.67, "Sb": -1.91, "Te": -1.48, "S": -1.82}, "charges_of_unlike_sites_e": {"Te1": -1.42, "Te2": -1.54}, "mean_basin_volumes_Å3": {"Y": 16.8, "Sb": 39.6, "Te": 40.5, "S": 29.3}}, "structure": {"cell": {"a": 7.328, "b": 4.207, "c": 7.446, "beta": 109.01}, "sites": [["Y", "2m", 0.2795, 0, 0.7847], ["Y", "2n", 0.2626, 0.5, 0.2254], ["Sb", "1a", 0, 0, 0], ["Te", "1f", 0, 0.5, 0.5], ["Te", "1g", 0.5, 0, 0.5], ["S", "1e", 0.5, 0.5, 0]], "relaxed_in": "r²SCAN+rVV10", "starting_structure": "a calculated one from the Alexandria database"}, "ground_state": {"method": "r²SCAN+rVV10", "program": "our DFT code", "energy_above_hull_meV_per_atom": 55, "magnetic_order": "none"}, "run_times": {"this_property": ["Our DFT code, r²SCAN+rVV10 single point with Bader charges (8 atoms, 384 k-points): 14 s on 16 vCPUs (AMD EPYC)."]}}